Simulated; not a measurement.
{"series": "Selective deposition: WCl₅ [tungsten pentachloride], after each inhibitor, on two surfaces. The first is bare W(110), and the second is amorphous Si₃N₄ with 4.3 NH₂ and 4.3 NH per nm²", "what_changes": "the inhibitor", "about": "These values are gathered from the members' own records, and the series may have further members that aren't given here. A pair of members is compared in the methods that have both. The methods disagree on it if two put it in opposite orders, each by more than any stated margin, and it's otherwise too close to tell if one is within that margin. Signs are counted likewise. A percentage is null where the mean size is within the margin. Agreement between methods doesn't show that they're right.", "quantities": [{"quantity": "the inhibitor's binding energy on the first clean surface less that on the second, in eV, which is negative where the first binds it more strongly", "methods_and_checks": ["Plane-wave PAW DFT, on periodic slabs. Learned potentials quenched any glass and proposed the poses and paths, and r²SCAN+rVV10 refined the lowest, so it gives the structures, bond lengths and charges. The other functionals' energies are single points on those structures, with hybrids only where the slab has a gap. A lower pose or path may exist, and only a few sorts of first reaction were searched. This method's transition states missed our check against measurements: r²SCAN+rVV10 put 18 of 19, mostly of small molecules on silicon and metals, lower against the gas than experiments do, and was off by 0.38 eV on average (76% of their mean size, or 3.7 decades in a rate at 250 °C), and rev-vdW-DF2 by 0.30 eV (59%). A second check judged r²SCAN+rVV10's mean errors by pass marks that we fixed beforehand. Its measurements are mostly of small molecules, and its desorptions mostly of weakly bound ones, near 200 K. The 55 free-energy barriers to desorption from metals were 22% off, mostly too high, which passes, but is no better than guessing one value for all (rev-vdW-DF2 was 30% off, mostly too low, and misses). Without Au and Ag r²SCAN+rVV10's error is 32%, which would miss. The 31 on bare oxides and graphite were 18% off, which passes (rev-vdW-DF2 was 29% off, and misses). The 20 prefactors of desorption were 1.5 decades off, mostly too high, which only just passes, but is no better than guessing one value for all. The 16 free-energy barriers to a first reaction on metals were 26% off, mostly too low, which misses (rev-vdW-DF2 was 26% off, mostly too low, and misses). The 14 free-energy barriers to a layer's decomposition on metals were 51% off, mostly too high, which misses, and is no better than guessing one value for all (rev-vdW-DF2 was 50% off, and misses). The worst was four times too high, in a perfect layer that left its fragments no free site, and 3 more layers gave no value. The 10 chances that a precursor reacts at a collision were 4.2 decades off, too high in 8, which misses, and is no better than guessing one value for all (rev-vdW-DF2 was 4.0 decades off, too high in 8, and misses). About half of those references are our estimates from the dose that saturates a face, whereas the calculation is for its best site. The 12 chances that H₂ or CH₄ reacts at a collision with a metal were 1.6 decades off, too high in 12, which passes (rev-vdW-DF2 was 1.0 decades off, too high in 10, and passes). The 43 full layers' densities were 27% off, which misses. On metals the outcome was right for 42 of 43 molecules that react on heating, and 18 of 27 that leave whole, which misses. Another 5 of its slowest cases hadn't ended. No rate was checked for a precursor of Mo, Ru or Hf, on a native oxide, or for any precursor on a layer. These are calculated steps on ideal slabs, and no forecast of whether or where a film grows, even where the methods agree. A rule that we built on such steps called 22 of 50 published cases of selective deposition rightly (44%), where always saying “no selectivity” gets 25."], "members": [{"member": "AcOH [acetic acid]", "note": "Its binding on W(110) has these doubts. The bound molecule has a bond far longer than in the gas (C–O, by 21%), so it's only loosely called whole.", "r²SCAN+rVV10": -1.1, "rev-vdW-DF2": -0.89, "optB88-vdW": -0.79}, {"member": "BuSH [butanethiol]", "r²SCAN+rVV10": -1.39, "rev-vdW-DF2": -1.16, "optB88-vdW": -0.95}, {"member": "Hacac [acetylacetone (enol)]", "r²SCAN+rVV10": -2.4, "rev-vdW-DF2": -1.94, "optB88-vdW": -1.57}, {"member": "SiMe₂(NMe₂)₂ [bis(dimethylamino)dimethylsilane]", "r²SCAN+rVV10": -1.19, "rev-vdW-DF2": -0.94, "optB88-vdW": -0.69}, {"member": "SiMe₃(NMe₂) [(dimethylamino)trimethylsilane]", "r²SCAN+rVV10": -0.67, "rev-vdW-DF2": -0.47, "optB88-vdW": -0.28}, {"member": "aniline", "r²SCAN+rVV10": -2.79, "rev-vdW-DF2": -2.38, "optB88-vdW": -1.93}], "agreement": {"margin": 0.05, "all methods": {"on_each_member's_sign": {"agree": 6, "disagree": 0}, "on_each_pair's_order": {"agree": 14, "disagree": 1}}, "rev-vdW-DF2 against r²SCAN+rVV10": {"on_each_member's_sign": {"agree": 6, "disagree": 0}, "on_each_pair's_order": {"agree": 14, "disagree": 0, "too_close_to_tell": 1}, "mean_difference": 0.293, "mean_absolute_difference_as_percent_of_the_mean_size": 18.4, "mean_absolute_difference_in_changes_between_members_as_percent_of_their_mean_size": 13.1}, "optB88-vdW against r²SCAN+rVV10": {"on_each_member's_sign": {"agree": 6, "disagree": 0}, "on_each_pair's_order": {"agree": 14, "disagree": 1}, "mean_difference": 0.555, "mean_absolute_difference_as_percent_of_the_mean_size": 34.9, "mean_absolute_difference_in_changes_between_members_as_percent_of_their_mean_size": 28.1}}}]}